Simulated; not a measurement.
{"formula": "CsTeF5", "space_group": "Pnma", "property": "Seebeck coefficient against doping and temperature", "of": {"carriers": "holes"}, "method": {"name": "Boltzmann equation at a constant relaxation time, on HSE06's bands with spin–orbit coupling, as our own script fitted them to its levels and r²SCAN's", "program": "The DFT code and BoltzTraP2 26.3.1", "known_error": "In our only tests with gaps over 1 eV in r²SCAN, on three oxides and TiCoSb, whose gaps reach 2.2 eV, it fell short of all 14 measured coefficients, typically by a third. Our checks add no k-points between the lines that a note describes, so a value can occasionally be off by several times what they show, above all where many bands cross near an edge, as in a supercell."}, "notes": ["Each mass is that of one parabolic band with as many holes and the same conductivity or Seebeck coefficient.", "The values without an axis are for grains of all orientations side by side.", "While one sign of carrier conducts, the coefficient depends on how the relaxation time changes with energy, and not on its length. The second set of values has scattering in proportion to the density of states, which in doped crystals missed measurements by more, nearly always falling short, and sometimes had the wrong sign.", "Doping only moves the Fermi level in the static crystal's bands, which is crude at 10²¹ per cm³. Phonon drag and polarons are left out, and whether the crystal can be so doped or so heated isn't calculated.", "The remaining notes are on the crystal's structure and ground state.", "The gap of a halide in r²SCAN is typically 25 to 35% too narrow, by our tests."], "caution": "Some of these results are doubtful; see the notes after them.", "structure": {"cell": {"a": 10.187, "b": 6.659, "c": 8.269}, "sites": [["Cs", "4c", 0.1693, 0.25, 0.1344], ["Te", "4c", 0.069, 0.25, 0.6381], ["F", "4c", 0.2496, 0.25, 0.6937], ["F", "8d", 0.0702, 0.0382, 0.8071], ["F", "8d", 0.136, 0.0468, 0.4809]], "relaxed_in": "r²SCAN", "starting_structure": "a calculated one from the Materials Project"}, "values": {"net_doping_per_cm3": [1e+18, 1e+19, 1e+20, 1e+21], "seebeck_coefficient_microvolt_per_K": {"300 K": [773, 575, 376, 179], "600 K": [817, 618, 420, 220], "900 K": [841, 643, 444, 244]}, "seebeck_coefficient_with_scattering_by_density_of_states_microvolt_per_K": {"300 K": [771, 573, 377, 194], "600 K": [848, 650, 452, 255], "900 K": [879, 681, 482, 284]}, "seebeck_coefficient_by_axis_microvolt_per_K": {"a": {"300 K": [null, null, null, null], "600 K": [772, 574, 375, 180], "900 K": [843, 645, 447, 259]}, "b": {"300 K": [793, 595, 396, 196], "600 K": [824, 626, 427, 225], "900 K": [840, 642, 443, 241]}, "c": {"300 K": [710, 511, 312, 107], "600 K": [779, 581, 382, 190], "900 K": [853, 655, 457, 269]}}, "conductivity_over_relaxation_time_1e18_per_ohm_m_s": {"300 K": [0.002, 0.02, 0.2, 1.9], "600 K": [0.0016, 0.016, 0.16, 1.6], "900 K": [0.0015, 0.015, 0.15, 1.4]}, "conductivity_over_relaxation_time_by_axis_1e18_per_ohm_m_s": {"a": {"300 K": [null, null, null, null], "600 K": [0.00045, 0.0045, 0.044, 0.37], "900 K": [0.00037, 0.0036, 0.036, 0.34]}, "b": {"300 K": [0.0045, 0.045, 0.45, 4.5], "600 K": [0.0041, 0.041, 0.41, 4.0], "900 K": [0.0038, 0.038, 0.38, 3.7]}, "c": {"300 K": [0.0006, 0.0059, 0.058, 0.43], "600 K": [0.00031, 0.0031, 0.03, 0.26], "900 K": [0.00026, 0.0026, 0.026, 0.25]}}, "fermi_level_below_the_valence_band_top_eV": {"300 K": [-0.18, -0.12, -0.06, 0.01], "600 K": [-0.4, -0.28, -0.16, -0.03], "900 K": [-0.63, -0.45, -0.27, -0.08]}, "conductivity_mass_in_electron_masses": {"300 K": [14, 14, 14, 15], "600 K": [17, 17, 17, 18], "900 K": [19, 19, 19, 20]}, "seebeck_mass_in_electron_masses": {"300 K": [8.7, 8.7, 8.6, 8.0], "600 K": [6.1, 6.1, 6.1, 5.7], "900 K": [4.9, 4.9, 4.9, 4.7]}, "highest_power_factor_over_relaxation_time_1e10_W_per_m_K2_s": {"300 K": 5.9, "600 K": 7.5, "900 K": 8.5}, "doping_at_that_power_factor_per_cm3": {"300 K": 1e+21, "600 K": 1e+21, "900 K": 1e+21}, "seebeck_coefficient_at_that_power_factor_microvolt_per_K": {"300 K": 182, "600 K": 220, "900 K": 244}, "gap_of_these_bands_eV": 6.32}, "ground_state": {"method": "r²SCAN", "program": "dft", "energy_above_hull_meV_per_atom": 0, "magnetic_order": "none"}, "notes_on_the_results": {"notes": ["The holes are so heavy that they may hop rather than move in bands, which the calculation assumes.", "The bands are r²SCAN's, corrected by a fit to HSE06's own levels at 35 k-points. Near the edges the fit misses a point that is left out of it by about 1 meV, on average.", "The bands have a gap of 6.32 eV, against a gap of 5.41 eV in r²SCAN with spin–orbit coupling.", "Within 0.3 eV of their top, the valence bands have maxima at Γ (one valley), at the zone-boundary point k = (0.5, 0, 0) (one valley, 0.03 eV lower) and at the zone-boundary point k = (0.5, 0.5, 0.5) (one valley, 0.17 eV lower). Here k is in the reciprocal axes of the conventional cell. Valleys with a barrier of under 15 meV between them count as one. Where two bands cross, the interpolation can make the crossing look like a valley.", "The sums count the calculated bands' states within 1.2 eV of the band edges, with BoltzTraP2's limit on the Fermi function's argument (fd._FD_XMAX) set to 60. For the second set, our script finds the mean squared velocity at each energy in bins of 0.005 meV, on up to eight randomly shifted k-meshes.", "BoltzTraP2 interpolated the bands from 196 k-points that symmetry leaves distinct, and misses further points near the edges by about 1 meV. The crystal's lattice planes lie up to 10.2 Å apart, so each k-point near a band edge was put on a line of 12 across the zone, at right angles to those planes. As a check, the sums were repeated with lines of half as many, and with a Fourier series that is smoother from one line to the next, each time with other random shifts. That changes the given tables of Seebeck coefficients and conductivities by 5% or less, with a coefficient's size taken as at least 86 μV/K and at most 500. Any that it changes by over 5%, or doesn't give, is null, as is an axis's coefficient wherever its conductivity is. So is any mass or power factor that rests on one, or itself changes by over 10%, or whose best doping isn't settled.", "The highest power factor is sought among the dopings of 10¹⁷ to 10²¹ per cm³ that give the coefficient the carriers' own sign, and leave the Fermi level within 0.5 eV of the gap. At 600 and 900 K it is still rising at one of those limits."]}, "run_times": {"this_property": ["r²SCAN+SOC single point with band energies, 4 runs (28 atoms, 24 k-points): from 13 s (bands at 5 k-points) to 93 s (bands at 43 k-points) on 16 vCPUs, summing to 3.2 min.", "Gaussian-process model of a hybrid's correction to the bands, 3 runs: 1 s each on 4 vCPUs (AMD EPYC), summing to 3 s.", "HSE06+SOC single point with band energies, 5 runs (28 atoms, 8 k-points, bands at 6 k-points, light settings): 2.4 to 4.6 min each on 32 vCPUs (Intel Xeon), summing to 15 min.", "r²SCAN+SOC single point with band energies, 2 runs (28 atoms, 24 k-points): 1.9 min (bands at 61 k-points) and 13 min (bands at 60 k-points) on 16 vCPUs (Intel Xeon).", "BoltzTraP2, band interpolation and Boltzmann transport, 3 runs (28 atoms, 10 bands): from 12 s (196 irreducible k-points) to 14 s (103 irreducible k-points) on 4 vCPUs (AMD EPYC), summing to 38 s.", "BoltzTraP2, band interpolation and search for valleys (28 atoms, 10 bands, 81 irreducible k-points): 2 s on 4 vCPUs (AMD EPYC).", "Together these used 13 vCPU-hours."]}}